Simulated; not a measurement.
{"formula": "HgCdTe2", "space_group": "Cm", "property": "Seebeck coefficient against doping and temperature", "of": {"carriers": "electrons"}, "method": {"name": "Boltzmann equation at a constant relaxation time, on r²SCAN's bands with spin–orbit coupling and without rVV10", "program": "The DFT code and BoltzTraP2 26.3.1", "known_error": "In our tests on six undoped semimetals at 300 K, it had the wrong sign in four, and missed the measured coefficients by 9 to 177 μV/K. In later tests with the DFT code on ScAs and WSi₂, whose bands overlap by over 1 eV, it had the right signs, and missed their small coefficients by up to 7 μV/K. In our tests on 18 doped crystals with gaps under 1 eV in r²SCAN, it missed 76 measured coefficients by 24 μV/K in the median, and nine in ten by under 100."}, "notes": ["BoltzTraP2 interpolated the bands from 241 k-points that symmetry leaves distinct, and misses further points near the edges by about 2 meV.", "The undoped values hang on the gap, and the coefficient above all on the assumption that electrons and holes have the same relaxation time.", "Each mass is that of one parabolic band with as many electrons and the same conductivity or Seebeck coefficient. Those are of the electrons alone, and count the undoped crystal's own among them.", "The values without an axis are for grains of all orientations side by side. In so low a symmetry the axes are the conductivity's principal ones, which are found anew at each doping and temperature.", "While one sign of carrier conducts, the coefficient depends on how the relaxation time changes with energy, and not on its length. The second set of values has scattering in proportion to the density of states, which in doped crystals missed measurements by more, nearly always falling short, and sometimes had the wrong sign.", "Doping only moves the Fermi level in the static crystal's bands, which is crude at 10²¹ per cm³. Phonon drag and polarons are left out, and whether the crystal can be so doped or so heated isn't calculated.", "The remaining notes are on the crystal's structure and ground state.", "The ground state's two gaps alone don't show whether spin–orbit coupling has inverted the bands.", "With spin–orbit coupling a gap in r²SCAN+rVV10 is usually too narrow, unless the bands are inverted, so it needn't be nearer the real one than the gap without."], "caution": "Some of these results are doubtful; see the notes after them.", "values": {"net_doping_per_cm3": [1e+18, 1e+19, 1e+20, 1e+21], "seebeck_coefficient_microvolt_per_K": {"300 K": [-82, -39, null, null], "600 K": [-113, -77, null, null], "900 K": [-92, -106, null, null]}, "seebeck_coefficient_with_scattering_by_density_of_states_microvolt_per_K": {"300 K": [-10, 0, null, null], "600 K": [-39, -2, null, null], "900 K": [-40, -11, null, null]}, "seebeck_coefficient_by_axis_microvolt_per_K": {"best conducting": {"300 K": [-83, -39, null, null], "600 K": [-113, -77, null, null], "900 K": [-93, -106, null, null]}, "second": {"300 K": [-81, -39, null, null], "600 K": [-112, -77, null, null], "900 K": [-92, -106, null, null]}, "third": {"300 K": [-83, -39, null, null], "600 K": [-113, -77, null, null], "900 K": [-91, -104, null, null]}}, "conductivity_over_relaxation_time_1e18_per_ohm_m_s": {"300 K": [0.63, 3.1, null, null], "600 K": [0.8, 2.9, null, null], "900 K": [1.5, 2.9, null, null]}, "conductivity_over_relaxation_time_by_axis_1e18_per_ohm_m_s": {"best conducting": {"300 K": [0.66, 3.2, null, null], "600 K": [0.83, 3.1, null, null], "900 K": [1.5, 3.0, null, null]}, "second": {"300 K": [0.63, 3.1, null, null], "600 K": [0.79, 2.9, null, null], "900 K": [1.5, 2.8, null, null]}, "third": {"300 K": [0.61, 3.0, null, null], "600 K": [0.78, 2.9, null, null], "900 K": [1.4, 2.8, null, null]}}, "undoped_seebeck_coefficient_microvolt_per_K": {"300 K": -142, "600 K": -97, "900 K": -82}, "undoped_seebeck_coefficient_with_scattering_by_density_of_states_microvolt_per_K": {"300 K": -118, "600 K": -58, "900 K": -45}, "undoped_seebeck_coefficient_by_axis_microvolt_per_K": {"best conducting": {"300 K": -143, "600 K": -98, "900 K": -82}, "second": {"300 K": -141, "600 K": -97, "900 K": -82}, "third": {"300 K": -144, "600 K": -97, "900 K": -80}}, "undoped_conductivity_over_relaxation_time_1e18_per_ohm_m_s": {"300 K": 0.13, "600 K": 0.62, "900 K": 1.4}, "undoped_conductivity_over_relaxation_time_by_axis_1e18_per_ohm_m_s": {"best conducting": {"300 K": 0.13, "600 K": 0.64, "900 K": 1.4}, "second": {"300 K": 0.13, "600 K": 0.62, "900 K": 1.4}, "third": {"300 K": 0.12, "600 K": 0.6, "900 K": 1.3}}, "undoped_carriers_of_each_sign_per_cm3": {"300 K": 1.3e+17, "600 K": 1.1e+18, "900 K": 3.5e+18}, "fermi_level_above_the_conduction_band_bottom_eV": {"300 K": [0.12, 0.33, null, null], "600 K": [0.12, 0.31, null, null], "900 K": [0.16, 0.29, null, null]}, "conductivity_mass_in_electron_masses": {"300 K": [0.045, 0.091, null, null], "600 K": [0.059, 0.096, null, null], "900 K": [0.083, 0.1, null, null]}, "seebeck_mass_in_electron_masses": {"300 K": [0.029, 0.061, null, null], "600 K": [0.038, 0.062, null, null], "900 K": [0.053, 0.067, null, null]}, "highest_power_factor_over_relaxation_time_1e10_W_per_m_K2_s": {"300 K": 0.48, "600 K": 1.8, "900 K": 3.8}, "doping_at_that_power_factor_per_cm3": {"300 K": 8e+18, "600 K": 1e+19, "900 K": 4e+19}, "seebeck_coefficient_at_that_power_factor_microvolt_per_K": {"300 K": -42, "600 K": -70, "900 K": -75}, "with_a_coefficient_of_at_least_100_microvolt_per_K": {"highest_power_factor_over_relaxation_time_1e10_W_per_m_K2_s": {"300 K": 0.44, "600 K": 1.6, "900 K": 3.4}, "doping_at_that_power_factor_per_cm3": {"300 K": 5e+17, "600 K": 4e+18, "900 K": 1e+19}, "seebeck_coefficient_at_that_power_factor_microvolt_per_K": {"300 K": -105, "600 K": -100, "900 K": -100}}, "gap_of_these_bands_eV": 0.1}, "structure": {"cell": {"a": 15.299, "b": 4.614, "c": 7.979, "beta": 100.05}, "sites": [["Hg", "2a", 0, 0, 0], ["Hg", "2a", 0.25, 0, 0.7497], ["Cd", "2a", 0.5001, 0, 0.4996], ["Cd", "2a", 0.7501, 0, 0.2491], ["Te", "2a", 0.1878, 0, 0.0629], ["Te", "2a", 0.4376, 0, 0.812], ["Te", "2a", 0.6872, 0, 0.5613], ["Te", "2a", 0.9374, 0, 0.3134]], "relaxed_in": "r²SCAN+rVV10", "starting_structure": "a calculated one from the Alexandria database"}, "ground_state": {"method": "r²SCAN+rVV10", "program": "dft", "energy_above_hull_meV_per_atom": 5, "magnetic_order": "none"}, "notes_on_the_results": {"notes": ["The undoped crystal's own electrons and holes change the coefficient by 10 μV/K or more up to 10¹⁸ per cm³ at 600 K and up to 10¹⁸ at 900 K, and the second set's often at heavier doping and lower temperature too. Those values hang on the gap, and on giving electrons and holes the same relaxation time. r²SCAN usually makes a gap too narrow. HSE06 gives these bands a gap of 0.46 eV.", "The bands have a gap of 0.10 eV, against a gap of 0.35 eV without spin–orbit coupling. A narrow gap or an overlap can change much with the method, and these results with it.", "Within 0.3 eV of their bottom, the conduction bands have minima at Γ (one valley).", "A null Seebeck coefficient at one doping is where the Fermi level would lie over 0.5 eV beyond the gap, which wasn't calculated.", "The highest power factor is sought among the dopings of 10¹⁷ to 10²¹ per cm³ that give the coefficient the carriers' own sign, and leave the Fermi level within 0.5 eV of the gap. At 900 K it is still rising at one of those limits. At 300, 600 and 900 K its coefficient is under 100 μV/K in size, so the carriers' own conduction of heat would leave a poor thermoelectric.", "The remaining notes are on the crystal's structure and ground state.", "In r²SCAN+rVV10, a gap as narrow as this crystal's is often half the real one, or less."]}, "run_times": {"this_property": ["r²SCAN single point, 2 runs (8 atoms): 9 s (36 k-points) and 19 s (128 k-points) on 4 vCPUs (AMD EPYC).", "r²SCAN single point with band energies (8 atoms, 80 k-points, bands at 141 k-points): 17 s on 16 vCPUs (AMD EPYC).", "r²SCAN single point with band energies, 2 runs (8 atoms, 80 k-points, bands at 5 k-points): 10 s each on 4 vCPUs (AMD EPYC).", "r²SCAN+SOC single point with band energies, 4 runs (8 atoms, 80 k-points): from 26 s (bands at 14 k-points) to 3.6 min (bands at 95 k-points) on 16 vCPUs, summing to 5.8 min.", "BoltzTraP2, band interpolation and Boltzmann transport (8 atoms, 14 bands, 241 irreducible k-points): 10 s on 4 vCPUs (AMD EPYC).", "BoltzTraP2, band interpolation and search for valleys (8 atoms, 14 bands, 241 irreducible k-points): 10 s on 4 vCPUs (AMD EPYC).", "Together these used 1.7 vCPU-hours."]}}